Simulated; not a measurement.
{"formula": "TiCo6Ga", "space_group": "P4/mmm", "property": "relaxed structure and formation energy", "method": {"name": "r²SCAN", "program": "dft", "known_error": "On magnetic metals in our tests, it missed measured formation enthalpies by 0.08 eV per atom and volumes by 2% on average. Its competing phases and elements may have used any of our builds. Put on one zero, their energies agreed within 0.13 meV per atom in nine of ten, but about one magnetic run in fifty ended in another state."}, "notes": ["A learned potential took the relaxation's first steps, and DFT finished it. No distortion of lower symmetry was looked for, except any that an order of spins or orbitals brings, so the crystal may be unstable against one.", "The hull is built from a list of measured and predicted phases of these elements, in the same method. Most of those were relaxed by a learned potential and then loosely by DFT, which in a few left the potential's cell as it was.", "In our tests the cohesive energies of 22 transition metals missed by 0.4 eV per atom on average, and a compound carries its elements' errors in proportion.", "The states at the Fermi level are averaged over about 0.1 eV.", "A label such as Co1 counts that element's sites, in the structure's order.", "The formation energy is relative to ω-Ti (lower in r²SCAN than its usual form), ferromagnetic fcc Co (lower in r²SCAN than its usual form) and α-Ga.", "Our list of phases has no other structure of this formula, so none was compared.", "r²SCAN puts the magnetic metals Cr, Fe and Co too low in energy beside many of their compounds, so one that has been made can seem unstable, most of all where that element is among its competing phases. In our tests, the formation energies of CoSb, Co₂P, Zr₂Co, HfCo₂, FeGe, FeSi and Cr₃Si lay about 0.1 to 0.2 eV per atom above measured ones, but those of Pt's alloys with Cr or Fe (CrPt₃, FePt, FePt₃ and Fe₃Pt) lay about as far below.", "r²SCAN can give a metal moments that are too large, or that the real one lacks, and can choose the wrong order."], "structure": {"cell": {"a": 3.601, "c": 7.136}, "sites": [["Ti", "1a", 0, 0, 0], ["Co", "1c", 0.5, 0.5, 0], ["Co", "1d", 0.5, 0.5, 0.5], ["Co", "4i", 0, 0.5, 0.253], ["Ga", "1b", 0, 0, 0.5]], "relaxed_in": "r²SCAN", "before_relaxation": {"source": "a guess, made by putting other elements into another crystal's structure, and relaxing or resizing it with learned potentials", "space_group": "P4/mmm", "cell": {"a": 3.606, "c": 7.169}, "sites": [["Ti", "1a", 0, 0, 0], ["Co", "1c", 0.5, 0.5, 0], ["Co", "1d", 0.5, 0.5, 0.5], ["Co", "4i", 0, 0.5, 0.2556], ["Ga", "1b", 0, 0, 0.5]]}}, "values": {"formation_energy_eV_per_atom": -0.096, "energy_above_hull_meV_per_atom": 158, "cohesive_energy_eV_per_atom": 4.58, "band_gap_eV": 0.0, "states_at_fermi_level_per_eV_per_atom": 0.48, "unenhanced_sommerfeld_coefficient_mJ_per_K2_per_mol_of_atoms": 1.13, "density_g_per_cm3": 8.46, "volume_Å3_per_atom": 11.57, "magnetic_order": "ferrimagnetic", "kind_of_order_is_decided_in_this_method": true, "net_moment_μB_per_formula_unit": 7.38, "dimensions_of_bonding": 3, "is_polar": false, "nearest_neighbours_Å": {"Co–Co": 2.52, "Co–Ga": 2.52, "Ti–Co": 2.55}, "neighbours": {"Ti": "12 Co at 2.55 Å [cuboctahedron]", "Co1": "4 Ti at 2.55 Å and 8 Co at 2.55 Å [cuboctahedron]", "Co2": "8 Co at 2.52 Å and 4 Ga at 2.55 Å [cuboctahedron]", "Co3": "8 Co (2 at 2.52 and 6 at 2.55 Å), 2 Ga at 2.52 Å and 2 Ti at 2.55 Å [cuboctahedron]", "Ga": "12 Co (8 at 2.52 and 4 at 2.55 Å) [cuboctahedron]"}, "shortest_distances_of_other_pairs_Å": {"Ti–Ga": 3.57, "Ti–Ti": 3.6, "Ga–Ga": 3.6}, "lowest_mixture_of_other_formulas": [{"formula": "Co2TiGa", "space_group": "Fm-3m", "share_of_atoms": 0.5, "formation_energy_eV_per_atom": -0.509, "structure_is_from": "the Materials Project"}, {"formula": "Co", "share_of_atoms": 0.5}], "energy_above_that_mixture_meV_per_atom": 158}, "notes_on_the_results": {"notes": ["The relaxed crystal is itself among the listed phases, one built by analogy with a form of TiNi₆Ga."]}, "run_times": {"relaxation_and_ground_state": ["The learned potential PET-OMat, first guess at the structure, which DFT may not use (8 atoms): 10 s on 4 vCPUs (AMD EPYC).", "r²SCAN single point, 2 runs (8 atoms, spin-polarised): 1.7 min (100 k-points) and 3.1 min (384 k-points, light settings) on 4 vCPUs (Intel Xeon).", "r²SCAN relaxation, 2 runs (8 atoms, spin-polarised): 13 s (432 k-points, 8 steps) and 21 s (400 k-points, 4 steps) on 16 vCPUs (Intel Xeon).", "r²SCAN single point, 33 runs: from 9 s (8 atoms, 384 k-points, light settings) to 79 s (8 atoms, 384 k-points, spin-polarised, light settings) on 4 vCPUs, summing to 16 min.", "r²SCAN single point, 6 runs (16 atoms, spin-polarised, light settings): from 16 s to 32 s (both of those: 192 k-points) on 16 vCPUs (Intel Xeon), summing to 2.4 min.", "r²SCAN single point with band energies (8 atoms, 968 k-points, bands at 234 k-points, spin-polarised): 18 s on 16 vCPUs (Intel Xeon).", "Together these used 2.2 vCPU-hours."]}}